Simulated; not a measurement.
{"formula": "Zr2Br3Cl3", "space_group": "Pm", "property": "relaxed structure and formation energy", "method": {"name": "r²SCAN+rVV10", "program": "dft", "known_error": "On crystals of molecules or chains in our tests, it missed measured formation enthalpies by 0.07 eV per atom and volumes by 3% on average. Its competing phases and elements may have used any of our builds. Put on one zero, their energies agreed within 0.13 meV per atom in nine of ten, but about one magnetic run in fifty ended in another state."}, "notes": ["A learned potential took the relaxation's first steps, and DFT finished it. No distortion of lower symmetry was looked for, except any that an order of spins or orbitals brings, so the crystal may be unstable against one.", "The hull is built from a list of measured and predicted phases of these elements, in the same method. Most of those were relaxed by a learned potential and then loosely by DFT, which in a few left the potential's cell as it was.", "In our tests the cohesive energies of 22 transition metals missed by 0.4 eV per atom on average, and a compound carries its elements' errors in proportion.", "A label such as Br1 counts that element's sites, in the structure's order.", "The formation energy is relative to ω-Zr (lower in r²SCAN+rVV10 than its usual form), solid Br₂ and Cl₂ molecules."], "caution": "Some of these results are doubtful; see the notes after them.", "values": {"formation_energy_eV_per_atom": -1.847, "energy_above_hull_meV_per_atom": 9, "cohesive_energy_eV_per_atom": 4.39, "band_gap_eV": 0.33, "gap_is_direct": false, "least_direct_gap_eV": 0.52, "density_g_per_cm3": 3.82, "volume_Å3_per_atom": 28.71, "magnetic_order": "none", "dimensions_of_bonding": 1, "is_polar": true, "nearest_neighbours_Å": {"Zr–Cl": 2.53, "Zr–Br": 2.67}, "neighbours": {"Zr": "3 Cl (1 at 2.53, 1 at 2.54 and 1 at 2.57 Å), 3 Br (1 at 2.67 and 2 at 2.71 Å) and 2 Zr at 2.93 and 3.21 Å [ZrCl₃Br₃ octahedron]", "Br1, Br2 and Br3": "2 Zr at 2.67 to 2.71 Å (67 to 73° apart)", "Cl1, Cl2 and Cl3": "2 Zr at 2.53 to 2.57 Å (71 to 78° apart)"}, "lowest_mixture_of_other_formulas": [{"formula": "ZrBr3", "space_group": "Pmmn", "share_of_atoms": 0.455, "formation_energy_eV_per_atom": -1.587}, {"formula": "Zr3BrCl7", "space_group": "P3m1", "share_of_atoms": 0.375, "formation_energy_eV_per_atom": -2.043, "structure_is_from": "Alexandria"}, {"formula": "ZrCl4", "space_group": "P2/c", "share_of_atoms": 0.171, "formation_energy_eV_per_atom": -2.161, "structure_is_from": "the Materials Project"}], "energy_above_that_mixture_meV_per_atom": 9}, "structure": {"cell": {"a": 6.455, "b": 6.149, "c": 6.59, "beta": 118.59}, "sites": [["Zr", "2c", 0, 0.2614, 0], ["Br", "1a", 0.0131, 0, 0.6757], ["Br", "1a", 0.3319, 0, 0.3251], ["Br", "1b", 0.6597, 0.5, 0.6693], ["Cl", "1a", 0.6944, 0, 0.0087], ["Cl", "1b", 0.3202, 0.5, 0.0026], ["Cl", "1b", 0.9904, 0.5, 0.3094]], "relaxed_in": "r²SCAN+rVV10", "before_relaxation": {"source": "a calculated one from the Open Quantum Materials Database", "space_group": "Pm", "cell": {"a": 6.759, "b": 6.181, "c": 6.852, "beta": 118.78}, "sites": [["Zr", "2c", 0, 0.2579, 0], ["Br", "1a", 0.0095, 0, 0.6832], ["Br", "1a", 0.3201, 0, 0.3186], ["Br", "1b", 0.6722, 0.5, 0.6809], ["Cl", "1a", 0.7047, 0, 0.0085], ["Cl", "1b", 0.3072, 0.5, 0.0045], ["Cl", "1b", 0.9966, 0.5, 0.3008]]}}, "notes_on_the_results": {"notes": ["With a gap as narrow as this crystal's, r²SCAN+rVV10 can put the wrong valley lowest, as it does in Ge.", "Through its 3 Br and 3 Cl, Zr shares faces with 2 Zr.", "The strongest bonds, judged by their lengths, form chains, and the shortest contact between those is Br–Br at 3.76 Å.", "Another structure of this formula, one from OQMD in space group P-62m, lies 4 meV per atom above the crystal, which counts as a tie, and its volume is about 2% larger.", "No lower state came from starting with parallel or opposed spins. The first, coarse run had moments, which died in the relaxation.", "The band gap is indirect, from the zone-boundary point k = (0, 0.5, 0.5) to the zone-boundary point k = (0, 0, 0.5). The least direct gap lies at the zone-boundary point k = (0, 0.5, 0.5). Here k is in the reciprocal axes of the conventional cell.", "In r²SCAN+rVV10, a gap as narrow as this crystal's is often half the real one, or less."]}, "run_times": {"relaxation_and_ground_state": ["The learned potential PET-MAD, first guess at the structure, which DFT may not use (8 atoms): 10 s on 4 vCPUs (AMD EPYC).", "r²SCAN+rVV10 single point, 4 runs (8 atoms): from 10 s (56 k-points, light settings) to 28 s (192 k-points) on 4 vCPUs (Intel Xeon), summing to 82 s.", "r²SCAN+rVV10 single point (8 atoms, 56 k-points, spin-polarised, light settings): 10 s on 16 vCPUs (Intel Xeon).", "r²SCAN+rVV10 relaxation, 3 runs (8 atoms, 180 k-points): from 14 s (2 steps) to 77 s (spin-polarised, 13 steps) on 16 vCPUs, summing to 2.4 min.", "r²SCAN+rVV10 single point with band energies (8 atoms, 5×5×5 k-mesh, bands at 174 k-points): 9 s on 16 vCPUs (Intel Xeon).", "r²SCAN+rVV10 single point with band energies, 2 runs (8 atoms, 5×5×5 k-mesh): 17 s (bands at 8 k-points) and 18 s (bands at 18 k-points) on 4 vCPUs (Intel Xeon).", "Together these used 51 vCPU-minutes."]}}